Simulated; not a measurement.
{"formula": "Rh3InSnS2", "space_group": "R-3m", "property": "orbital make-up of the electronic states", "method": {"name": "r²SCAN, with Löwdin's projections of the states", "program": "our DFT code", "known_error": "In our tests on 61 crystals, our DFT code and VASP agreed within 0.05 eV on a centre and 1 point on a share nine times in ten, but another choice of orbitals often changes a share by 10 to 60% of itself, and typically moves a centre by 0.1 eV, or by 0.3 for an early metal's d and 0.7 for a metal's p."}, "notes": ["Our DFT code projects the states on free atoms' orbitals, made orthogonal by Löwdin's method, and our own script averages over energy, so counts and shares are approximate.", "A shell's centre is the mean energy of the middle 80% of its filled states, over all its element's atoms, and its marks are the means around their 10% and 90% points. Its count includes its share of the bonds, so a formally empty shell has one too.", "Energies are from the Fermi level, and states are counted down to −12 eV, or −17 for In 5s, In 5p, Sn 5s, Sn 5p and S 3p. A shell may have gaps between its marks, so its centre is a mean and needn't be a level. Weight in a distant band can pull a mark far out, and the centre too.", "Densities of states are of both spins, and are converged to about 5%, except beside narrow peaks and in dips. Those at the Fermi level are averaged over about 0.1 eV, so beside a steep edge they take in its tail.", "The rest of the states lies in shells that aren't named, such as most elements' outer s, or in no orbital, as between the atoms. Most metals' empty p shells aren't projected on, so their neighbours' counts and shares take in part of that weight.", "These states are calculated without spin–orbit coupling, which would split In 5p and Sn 5p."], "values": {"filled_shells": {"Rh 4d": {"electrons_per_atom": 8.2, "centre_eV": -3.08, "lower_mark_eV": -5.8, "upper_mark_eV": -1.3}, "In 5s": {"electrons_per_atom": 1.2, "centre_eV": -5.97, "lower_mark_eV": -7.9, "upper_mark_eV": -2.0}, "In 5p": {"electrons_per_atom": 1.8, "centre_eV": null, "lower_mark_eV": null, "upper_mark_eV": -1.2}, "Sn 5s": {"electrons_per_atom": 1.5, "centre_eV": -7.95, "lower_mark_eV": -8.9, "upper_mark_eV": -3.1}, "Sn 5p": {"electrons_per_atom": 2.3, "centre_eV": -3.76, "lower_mark_eV": -7.2, "upper_mark_eV": -1.0}, "S 3p": {"electrons_per_atom": 4.3, "centre_eV": -4.79, "lower_mark_eV": -7.2, "upper_mark_eV": -1.5}}, "states_at_the_fermi_level_per_eV_per_atom": 0.18, "mean_states_per_eV_per_atom_in_ranges_from_the_fermi_level": {"−1.5 to 0 eV": 0.48, "−0.3 to 0 eV": 0.07, "0 to 0.3 eV": 0.52, "0 to 1.5 eV": 0.45}, "shares_at_the_fermi_level_percent": {"Rh 4d": 65, "S 3p": 14, "Sn 5s": 7, "In 5p": 6, "Sn 5p": 4, "In 5s": 2, "the rest": 3}, "states_at_the_fermi_level_per_eV_per_atom_of_its_element": {"Rh 4d": 0.27, "In 5s": 0.027, "In 5p": 0.078, "Sn 5s": 0.082, "Sn 5p": 0.045, "S 3p": 0.086}}, "structure": {"cell": {"a": 5.69, "c": 13.319}, "sites": [["Rh", "9d", 0.5, 0, 0.5], ["In", "3b", 0, 0, 0.5], ["Sn", "3a", 0, 0, 0], ["S", "6c", 0, 0, 0.2857]], "relaxed_in": "r²SCAN", "starting_structure": "a calculated one, made by putting other elements into a structure from the Materials Project or the Crystallography Open Database and relaxing it with the learned potential PET-OMat"}, "ground_state": {"method": "r²SCAN", "program": "our DFT code", "energy_above_hull_meV_per_atom": 16, "magnetic_order": "none"}, "notes_on_the_results": {"notes": ["Part of In 5p lies far down, among the s bands, which pull its lower mark down to −10.6 eV, and can pull its centre too, which comes out at −4.00 eV, so neither is given as a value.", "Within 1.5 eV of the Fermi level the density of states, per eV and atom and averaged over about 0.1 eV, is highest (1.05) at −1.25 eV. Within 1.5 eV of the Fermi level it is lowest (0.058) at −0.15 eV.", "The remaining notes are on the crystal's structure and ground state.", "The crystal lies 16 meV per atom above another structure of this formula, one from OQMD in space group R-3m too but with its atoms arranged differently."]}, "run_times": {"this_property": ["Our DFT code, r²SCAN single point with density of states (7 atoms, 8×8×8 k-mesh, 14×14×14 k-mesh for the density of states): 15 s on 16 vCPUs (AMD EPYC)."]}}